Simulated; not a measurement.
{"series": "Interstitial O inside the electrode, for orthorhombic Hf₀.₅Zr₀.₅O₂ between electrodes, by the electrode", "what_changes": "the electrode", "about": "These values are gathered from the members' own records, and the series may have further members that aren't given here. A pair of members is compared in the methods that have both. The methods disagree on it if two put it in opposite orders, each by more than any stated margin, and it's otherwise too close to tell if one is within that margin. Signs are counted likewise. A percentage is null where the mean size is within the margin. Agreement between methods doesn't show that they're right.", "quantities": [{"quantity": "the formation energy at the electrode's Fermi level, with atoms from their elements, in eV", "methods_and_checks": ["Plane-wave PAW DFT, with waves that fade out about a cutoff of 510 eV and end at 561, a shifted 2×2×1 k-mesh and 0.2 eV of Gaussian smearing, extrapolated to none. The meta-GGA r²SCAN relaxed all the atoms, and so did the screened hybrid HSE06 for a defect that was put over 3.5 Å into the oxide. The other values, with the meta-GGA LAK's and the GGA PBEsol's, are single points on r²SCAN's structures. Each functional's last run had a search for lower electronic states, and a free spin unless a note says otherwise. A hybrid gives the oxide the widest gap of these, and is the least suited to the metal. Against 10 measured barriers for electrons, in stacks with stoichiometric interfaces, HSE06 was 1.34 eV off on average (42% of their size), mostly too low. That failed our check, as it did no better between like cases than predicting no change. Against 8 measured barriers for electrons, in stacks with oxidised interfaces, HSE06 was 0.80 eV off on average (25% of their size), mostly too low. That failed our check, as it did no better between like cases than predicting no change. A defect's shift of the barrier had the measured sign in 9 of 9 cases in HSE06, as a median over sites, though 7 of those medians were under 0.1 eV. No formation energy or size of a shift was checked. The members also differ in their sites' own bonding. Each stack has its own density, of 6 to 11 × 10¹³ defects per cm², and no energy is corrected to a lone defect."], "members": [{"member": "TiN(111) with 5.6 more O per nm², 2.6 Å inside the electrode from interface 1", "note": "In LAK, r²SCAN and PBEsol the oxide's inner atoms hold a little charge at the Fermi level, in the tails of the electrode's states or in states of their own. The clean oxide has filled states of its own in its gap, 1.1 eV under the Fermi level in r²SCAN. With a free spin HSE06 makes a false magnet of this electrode (0.19 μB on its average atom), so its values here have no spin. The oxide's first layer at interface 1 is polarised the other way, which makes a head-to-head wall about 5 Å in, with an extra O atom. The Zr atoms at the head-to-head wall can trap electrons, which then count in the charge state of a defect beside them.", "HSE06": 1.08, "LAK": 1.47, "r²SCAN": 1.13, "PBEsol": 1.08}, {"member": "TiN(111), 2.6 Å inside the electrode from interface 1", "note": "It's only metastable here: a relaxation in which the atom left this region gave a lower formation energy, of about −4.88 eV in r²SCAN. In HSE06, LAK, r²SCAN and PBEsol the oxide's inner atoms hold a little charge at the Fermi level, in the tails of the electrode's states or in states of their own. With a free spin HSE06 makes a false magnet of this electrode (0.10 μB on its average atom), so its values here have no spin. In LAK the spins of far atoms differ from the clean stack's, which adds noise to that energy.", "HSE06": 1.28, "LAK": 1.5, "r²SCAN": 1.15, "PBEsol": 1.1}, {"member": "W(001) with 6.0 more O per nm², 3.0 Å inside the electrode from interface 1", "note": "In r²SCAN the bonding also changed over 5 Å from the defect (W6–O258), which is particular to this model, and the bands' shifts include that dipole. In LAK the spins of far atoms differ from the clean stack's, which adds noise to that energy. ", "HSE06": 0.29, "LAK": 0.3, "r²SCAN": -0.1, "PBEsol": -0.34}, {"member": "W(001), 2.9 Å inside the electrode from interface 1", "note": "In r²SCAN and PBEsol the oxide's inner atoms hold a little charge at the Fermi level, in the tails of the electrode's states or in states of their own. At interface 2 the electrode has drawn O outwards, so that the oxide's outer layers there are rebuilt and have O vacancies of their own.", "HSE06": 0.04, "LAK": 0.0, "r²SCAN": -0.39, "PBEsol": -0.59}], "agreement": {"margin": 0.05, "all methods": {"on_each_member's_sign": {"agree": 2, "disagree": 1, "too_close_to_tell": 1}, "on_each_pair's_order": {"agree": 5, "disagree": 0, "too_close_to_tell": 1}}, "LAK against HSE06": {"on_each_member's_sign": {"agree": 3, "disagree": 0, "too_close_to_tell": 1}, "on_each_pair's_order": {"agree": 5, "disagree": 0, "too_close_to_tell": 1}, "mean_difference": 0.145, "mean_absolute_difference_as_percent_of_the_mean_size": 24.5, "mean_absolute_difference_in_changes_between_members_as_percent_of_their_mean_size": 33.3}, "r²SCAN against HSE06": {"on_each_member's_sign": {"agree": 2, "disagree": 1, "too_close_to_tell": 1}, "on_each_pair's_order": {"agree": 5, "disagree": 0, "too_close_to_tell": 1}, "mean_difference": -0.225, "mean_absolute_difference_as_percent_of_the_mean_size": 37.2, "mean_absolute_difference_in_changes_between_members_as_percent_of_their_mean_size": 37.7}, "PBEsol against HSE06": {"on_each_member's_sign": {"agree": 2, "disagree": 1, "too_close_to_tell": 1}, "on_each_pair's_order": {"agree": 5, "disagree": 0, "too_close_to_tell": 1}, "mean_difference": -0.36, "mean_absolute_difference_as_percent_of_the_mean_size": 53.5, "mean_absolute_difference_in_changes_between_members_as_percent_of_their_mean_size": 51.9}}}, {"quantity": "the shift of the electron barrier at the nearer interface, scaled in proportion to 10¹⁴ defects per cm², in eV", "methods_and_checks": ["Plane-wave PAW DFT, with waves that fade out about a cutoff of 510 eV and end at 561, a shifted 2×2×1 k-mesh and 0.2 eV of Gaussian smearing, extrapolated to none. The meta-GGA r²SCAN relaxed all the atoms, and so did the screened hybrid HSE06 for a defect that was put over 3.5 Å into the oxide. The other values, with the meta-GGA LAK's and the GGA PBEsol's, are single points on r²SCAN's structures. Each functional's last run had a search for lower electronic states, and a free spin unless a note says otherwise. A hybrid gives the oxide the widest gap of these, and is the least suited to the metal. Against 10 measured barriers for electrons, in stacks with stoichiometric interfaces, HSE06 was 1.34 eV off on average (42% of their size), mostly too low. That failed our check, as it did no better between like cases than predicting no change. Against 8 measured barriers for electrons, in stacks with oxidised interfaces, HSE06 was 0.80 eV off on average (25% of their size), mostly too low. That failed our check, as it did no better between like cases than predicting no change. A defect's shift of the barrier had the measured sign in 9 of 9 cases in HSE06, as a median over sites, though 7 of those medians were under 0.1 eV. No formation energy or size of a shift was checked. The members also differ in their sites' own bonding. Each stack has its own density, of 6 to 11 × 10¹³ defects per cm², and no energy is corrected to a lone defect."], "members": [{"member": "TiN(111) with 5.6 more O per nm², 2.6 Å inside the electrode from interface 1", "note": "In LAK, r²SCAN and PBEsol the oxide's inner atoms hold a little charge at the Fermi level, in the tails of the electrode's states or in states of their own. The clean oxide has filled states of its own in its gap, 1.1 eV under the Fermi level in r²SCAN. With a free spin HSE06 makes a false magnet of this electrode (0.19 μB on its average atom), so its values here have no spin. The oxide's first layer at interface 1 is polarised the other way, which makes a head-to-head wall about 5 Å in, with an extra O atom. The Zr atoms at the head-to-head wall can trap electrons, which then count in the charge state of a defect beside them.", "HSE06": 0.08, "LAK": 0.05, "r²SCAN": 0.05, "PBEsol": 0.03}, {"member": "TiN(111), 2.6 Å inside the electrode from interface 1", "note": "It's only metastable here: a relaxation in which the atom left this region gave a lower formation energy, of about −4.88 eV in r²SCAN. In HSE06, LAK, r²SCAN and PBEsol the oxide's inner atoms hold a little charge at the Fermi level, in the tails of the electrode's states or in states of their own. With a free spin HSE06 makes a false magnet of this electrode (0.10 μB on its average atom), so its values here have no spin. In LAK the spins of far atoms differ from the clean stack's, which adds noise to that energy.", "HSE06": -0.02, "LAK": -0.02, "r²SCAN": -0.02, "PBEsol": -0.02}, {"member": "W(001) with 6.0 more O per nm², 3.0 Å inside the electrode from interface 1", "note": "In r²SCAN the bonding also changed over 5 Å from the defect (W6–O258), which is particular to this model, and the bands' shifts include that dipole. In LAK the spins of far atoms differ from the clean stack's, which adds noise to that energy. ", "HSE06": -0.03, "LAK": -0.03, "r²SCAN": -0.01, "PBEsol": -0.01}, {"member": "W(001), 2.9 Å inside the electrode from interface 1", "note": "In r²SCAN and PBEsol the oxide's inner atoms hold a little charge at the Fermi level, in the tails of the electrode's states or in states of their own. At interface 2 the electrode has drawn O outwards, so that the oxide's outer layers there are rebuilt and have O vacancies of their own.", "HSE06": -0.04, "LAK": -0.03, "r²SCAN": -0.01, "PBEsol": -0.01}], "agreement": {"margin": 0.02, "all methods": {"on_each_member's_sign": {"agree": 1, "disagree": 0, "too_close_to_tell": 3}, "on_each_pair's_order": {"agree": 3, "disagree": 0, "too_close_to_tell": 3}}, "LAK against HSE06": {"on_each_member's_sign": {"agree": 3, "disagree": 0, "too_close_to_tell": 1}, "on_each_pair's_order": {"agree": 3, "disagree": 0, "too_close_to_tell": 3}, "mean_difference": -0.005, "mean_absolute_difference_as_percent_of_the_mean_size": 23.5, "mean_absolute_difference_in_changes_between_members_as_percent_of_their_mean_size": 32.4}, "r²SCAN against HSE06": {"on_each_member's_sign": {"agree": 1, "disagree": 0, "too_close_to_tell": 3}, "on_each_pair's_order": {"agree": 3, "disagree": 0, "too_close_to_tell": 3}, "mean_difference": 0.005, "mean_absolute_difference_as_percent_of_the_mean_size": 47.1, "mean_absolute_difference_in_changes_between_members_as_percent_of_their_mean_size": 54.1}, "PBEsol against HSE06": {"on_each_member's_sign": {"agree": 1, "disagree": 0, "too_close_to_tell": 3}, "on_each_pair's_order": {"agree": 3, "disagree": 0, "too_close_to_tell": 3}, "mean_difference": 0.0, "mean_absolute_difference_as_percent_of_the_mean_size": 58.8, "mean_absolute_difference_in_changes_between_members_as_percent_of_their_mean_size": 70.3}}}]}